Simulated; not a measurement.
{"formula": "SeO2", "space_group": "P4_2/mbc", "property": "electric field gradients and quadrupole couplings", "method": {"name": "r²SCAN+rVV10", "program": "dft", "known_error": "In our tests on 74 crystals, 83 quadrupole couplings of various elements lay typically 10% from the measured ones, and within 25% four times in five, though small ones can be far off."}, "notes": ["The gradients are for atoms at rest. Vzz is the tensor's principal value of largest size. A coupling is the size of eQVzz/h, for the isotope's tabulated quadrupole moment Q (Stone, IAEA, INDC(NDS)-0833, 2021). A site's number counts its element's sites in the structure's order.", "The remaining notes are on the crystal's structure and ground state.", "The gap in r²SCAN+rVV10 is typically 20 to 30% too narrow, by our tests."], "caution": "Some of these results are doubtful; see the notes after them.", "structure": {"cell": {"a": 8.283, "c": 5.065}, "sites": [["Se", "8h", 0.1352, 0.207, 0], ["O", "8g", 0.3622, 0.8622, 0.25], ["O", "8h", 0.0586, 0.8278, 0]], "relaxed_in": "r²SCAN+rVV10", "starting_structure": "a calculated one from the Materials Project"}, "values": {"sites": {"Se": {"Vzz_1e21_V_per_m2": -39.4, "asymmetry": 0.23}, "O1": {"Vzz_1e21_V_per_m2": -14.7, "asymmetry": 0.99, "isotope": "17O", "quadrupole_coupling_size_MHz": 9.13, "highest_NQR_line_MHz": 2.42}, "O2": {"Vzz_1e21_V_per_m2": 13.7, "asymmetry": 0.31, "Vzz_axis": "at right angles to c (towards a neighbouring Se)", "isotope": "17O", "quadrupole_coupling_size_MHz": 8.47, "highest_NQR_line_MHz": 2.5}}}, "ground_state": {"method": "r²SCAN+rVV10", "program": "dft", "energy_above_hull_meV_per_atom": 0, "magnetic_order": "none"}, "notes_on_the_results": {"notes": ["By Löwdin's projections, O1's p orbital along the axis of Vzz holds 1.86 electrons, and the two across it 1.49 each on average; O2's p orbital along the axis of Vzz holds 1.40 electrons, and the two across it 1.77 each on average. These counts move charge from anions to cations, so they compare only between sites with like neighbours, and to about 0.03 electron. They can explain a change of tens of percent in a gradient, but no smaller one.", "Where the asymmetry is near 1, Vzz's sign and axis say little.", "The remaining notes are on the crystal's structure and ground state.", "The crystal's relaxation began in space group Pbam with 24 atoms in the primitive cell, and ended within 0.03 Å of the higher symmetry of space group P4_2/mbc."]}, "run_times": {"this_property": ["r²SCAN+rVV10 single point with electric field gradients (24 atoms, 128 k-points): 11 s on 16 vCPUs (AMD EPYC).", "r²SCAN+rVV10 single point (24 atoms, 128 k-points): 23 s on 16 vCPUs (AMD EPYC).", "Together these used 9.1 vCPU-minutes."]}}